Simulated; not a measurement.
{"formula": "Bi3Mg2Nb3O14", "space_group": "R-3m", "property": "elastic stiffness", "method": {"name": "r²SCAN, from the stresses under strains of about 1% with the atoms relaxed, at 0 K", "program": "dft", "known_error": "In our tests of r²SCAN on semiconductors and insulators without moments, the bulk modulus was typically 6% from the measured one (167 crystals), and the shear modulus 4%, mostly too high (57)."}, "notes": ["The constants are the independent ones, in Voigt's notation, with x along a and y in the plane of a and b.", "The first three moduli are a polycrystal's, as Hill's means of Reuss's and Voigt's bounds, and they give the sound speeds and the Debye temperature. The hydrostatic bulk modulus is a single crystal's, in the limit of zero pressure. The minimum conductivity is Cahill's estimate of what vibrations alone would carry in the same solid fully disordered, at high temperature, and isn't the crystal's.", "An elastically stable crystal can still have unstable vibrations.", "The values leave out spin–orbit coupling.", "The remaining notes are on the crystal's structure and ground state.", "With spin–orbit coupling a gap in r²SCAN is usually too narrow, so it needn't be nearer the real one than the gap without."], "structure": {"cell": {"a": 7.447, "c": 17.601}, "sites": [["Bi", "9d", 0.5, 0, 0.5], ["Mg", "3a", 0, 0, 0], ["Mg", "3b", 0, 0, 0.5], ["Nb", "9e", 0.5, 0, 0], ["O", "6c", 0, 0, 0.1109], ["O", "18h", 0.1307, 0.8693, 0.6858], ["O", "18h", 0.1444, 0.8556, 0.4434]], "relaxed_in": "r²SCAN", "starting_structure": "a calculated one from the Materials Project"}, "values": {"bulk_modulus_GPa": 159, "shear_modulus_GPa": 82.5, "young_modulus_GPa": 211, "poisson_ratio": 0.28, "elastically_stable": true, "elastic_constants_GPa": {"C11": 275, "C12": 103, "C13": 110, "C33": 240, "C44": 86.0, "C14": -1.9}, "density_g_per_cm3": 6.94, "hydrostatic_bulk_modulus_GPa": 159, "bulk_modulus_bounds_GPa": [159, 160], "shear_modulus_bounds_GPa": [82.1, 82.8], "universal_anisotropy_index": 0.04, "bulk_over_shear_modulus": 1.93, "young_moduli_along_x_y_z_GPa": [213, 213, 176], "linear_compressibilities_along_x_y_z_per_TPa": [1.95, 1.95, 2.38], "longitudinal_sound_speed_km_per_s": 6.23, "transverse_sound_speed_km_per_s": 3.45, "mean_sound_speed_km_per_s": 3.84, "debye_temperature_K": 489, "minimum_lattice_thermal_conductivity_W_per_m_K": 1.3}, "ground_state": {"method": "r²SCAN", "program": "dft", "energy_above_hull_meV_per_atom": 68, "magnetic_order": "none"}, "notes_on_the_results": {"notes": ["The remaining notes are on the crystal's structure and ground state.", "Without spin–orbit coupling, a wide gap in r²SCAN of an oxide of Bi is typically within about 10% of the measured edge of absorption."]}, "run_times": {"this_property": ["r²SCAN relaxation in a fixed cell for the elastic constants, 5 runs (22 atoms, 4×4×4 k-mesh): from 9 s (2 steps) to 25 s (4 steps) on 16 vCPUs, summing to 84 s."]}}